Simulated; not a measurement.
{"formula": "MgSn(BO3)2", "space_group": "R-3", "property": "point defect", "of": {"defect": "Li on Mg's site"}, "method": {"name": "HSE06 supercell at one k-point, with the atoms held where r²SCAN left them after a search in PBEsol, and corrected for its size", "program": "VASP 6.6.1, with our DFT code for the band gap and the permittivities, and pydefect 0.10.1 for the correction", "known_error": "Only two deep acceptors' levels were checked, which were 0.06 and 0.13 eV deeper than measured; it binds localised holes less deeply than our study in r²SCAN, by up to 2 eV in the widest gaps."}, "notes": ["Charges from +3 to −1 were calculated, in a supercell of 110 atoms whose images lie 10.3 Å apart. There, at one mean-value k-point, away from Γ, VASP relaxed 17 defect structures with PBEsol, and then, with r²SCAN, the best at each charge that the defect held. A relaxation stops, often at its first step in the second functional, once it is predicted to gain under 4 meV more in the first or 8 meV in the second, and that gain is counted. One that runs out of steps may have up to 50 meV left. The size correction (after Kumagai and Oba) uses a static permittivity of 7.4 to 8.4 by axis.", "VASP then ran HSE06 on three of the defect's structures and on the perfect cell, with the atoms held. Those are the states that were stable in r²SCAN or might become so, and the hybrid hasn't tested any other charge. The valence-band top is the perfect cell's highest level, moved by r²SCAN's step from its k-point to the true top, and the gap of 5.8 eV is HSE06's by our DFT code. These values leave out spin–orbit coupling, which hardly changes the ground state's gap.", "Only the nearest neighbours are listed, so longer bonds may be left out.", "The remaining notes are on the crystal's structure and ground state.", "The gap in r²SCAN is typically 20 to 30% too narrow, by our tests."], "caution": "Some of these results are doubtful; see the notes after them.", "values": {"host_band_gap_eV": 5.84, "stable_charges": [0, -1], "further_charges_may_be_stable": true, "transition_levels": [{"charges": "0/-1", "above_valence_band_eV": 0.78, "below_conduction_band_eV": 5.06}]}, "structure": {"cell": {"a": 4.715, "c": 14.937}, "sites": [["Mg", "3a", 0, 0, 0], ["Sn", "3b", 0, 0, 0.5], ["B", "6c", 0, 0, 0.248], ["O", "18f", 0.0024, 0.2932, 0.2485]], "relaxed_in": "r²SCAN", "starting_structure": "a calculated one from the Materials Project"}, "ground_state": {"method": "r²SCAN", "program": "our DFT code", "energy_above_hull_meV_per_atom": 0, "magnetic_order": "none"}, "notes_on_the_results": {"notes": ["As the Fermi level rises through the gap, the defect's charge goes from 0 to −1. (0/−1) lies 0.78 eV above the valence-band top and 5.06 eV below the conduction-band bottom. No positive state was found to be stable in the gap (but no starting structure put a second hole into the first one's distortion).", "Counting from the valence-band top, the study from r²SCAN's energies, in the same gap, has (0/−1) at 1.47 eV. That study's energy at a charge of 0 isn't plain r²SCAN's, whose self-interaction tends to spread a carrier. The trapped hole's energy is taken from its orbital, as calculated in the same structure without that carrier.", "At a charge of −1, it has 6 O at 2.15 Å, where Mg had 6 O at 2.11 Å. At a charge of 0, with one unpaired electron and 70% of the atoms' spin on one O, it has 6 O at 1.98 to 2.39 Å, where Mg had 6 O at 2.11 Å.", "With self-interaction taken out, the study in r²SCAN traps a hole 1.47 eV from the valence-band top, at a charge of 0. Methods can differ by half an eV or more on such a carrier, even on one structure.", "At a charge of +1, r²SCAN's own state would be stable. It is left out, since this method can't put a further hole's energy on the same footing as the trapped first one's, so the defect may well turn positive.", "HSE06 often makes so wide a gap too narrow, by a few tenths of an eV or, in the widest, by over 2 eV, so levels may lie further from one edge or both than is given, and one just inside the true gap may be missed."]}, "run_times": {"this_property": ["Our DFT code, r²SCAN single point (10 atoms, 100 k-points): 6 s on 4 vCPUs (AMD EPYC).", "Our DFT code, HSE06 single point with band energies (10 atoms, 4×4×4 k-mesh, bands at 1 k-point): 15 s on 16 vCPUs (AMD EPYC).", "Our DFT code, r²SCAN single point with band energies (10 atoms, 200 k-points, bands at 4 k-points): 8 s on 4 vCPUs (AMD EPYC).", "Our DFT code, r²SCAN DFPT Γ-point phonons, permittivity and Born charges with their ground state (10 atoms, 100 k-points, further k-points of its own for the field's response): 16 s on 16 vCPUs (AMD EPYC).", "pydefect, finite-size charge corrections, 24 runs: 2 to 6 s each on 4 vCPUs, summing to 66 s.", "Its runs, timed or not, include those on the perfect crystal, and the semilocal search for the defect's structures."]}}